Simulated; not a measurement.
{"formula": "LuCoI", "space_group": "P-3m1", "property": "relaxed structure and formation energy", "method": {"name": "r²SCAN+rVV10", "program": "dft", "known_error": "On layered crystals in our tests, it missed measured formation enthalpies by 0.08 eV per atom and volumes by 1.9% on average. Its competing phases and elements may have used any of our builds. Put on one zero, their energies agreed within 0.13 meV per atom in nine of ten, but about one magnetic run in fifty ended in another state."}, "notes": ["A learned potential took the relaxation's first steps, and DFT finished it. No distortion of lower symmetry was looked for, except any that an order of spins or orbitals brings, so the crystal may be unstable against one.", "The values with spin–orbit coupling rest on a further run, with no atom moved and the spins started along c. All the others leave it out.", "The hull is built from a list of measured and predicted phases of these elements, in the same method. Most of those were relaxed by a learned potential and then loosely by DFT, which in a few left the potential's cell as it was.", "In our tests the cohesive energies of 22 transition metals missed by 0.4 eV per atom on average, and a compound carries its elements' errors in proportion.", "The states at the Fermi level are averaged over about 0.1 eV.", "Our list of phases has no other structure of this formula, so none was compared.", "Without a U, r²SCAN+rVV10 can turn an insulating oxide or halide with moments into a metal.", "r²SCAN+rVV10 can give a metal moments that are too large, or that the real one lacks, and can choose the wrong order."], "caution": "Some of these results are doubtful; see the notes after them.", "values": {"formation_energy_eV_per_atom": -0.822, "energy_above_hull_meV_per_atom": 0, "cohesive_energy_eV_per_atom": 4.5, "band_gap_eV": 0.0, "states_at_fermi_level_per_eV_per_atom": 0.16, "unenhanced_sommerfeld_coefficient_mJ_per_K2_per_mol_of_atoms": 0.37, "density_g_per_cm3": 7.92, "volume_Å3_per_atom": 25.21, "magnetic_order": "ferromagnetic", "kind_of_order_is_decided_in_this_method": false, "net_moment_μB_per_formula_unit": 1.11, "formation_energy_with_spin_orbit_eV_per_atom": -0.814, "band_gap_with_spin_orbit_eV": 0.0, "states_at_fermi_level_with_spin_orbit_per_eV_per_atom": 0.16, "dimensions_of_bonding": 2, "is_polar": false, "nearest_neighbours_Å": {"Co–Co": 2.27, "Lu–Co": 2.85, "Lu–I": 3.09}, "neighbours": {"Lu": "6 Co (3 at 2.85 and 3 at 2.95 Å), 3 I at 3.09 Å and 1 Lu at 3.62 Å", "Co": "3 Co at 2.27 Å and 6 Lu (3 at 2.85 and 3 at 2.95 Å)", "I": "3 Lu at 3.09 Å [ILu₃ trigonal pyramid]"}, "lowest_mixture_of_other_formulas": [{"formula": "LuCo2", "space_group": "Fd-3m", "share_of_atoms": 0.467, "formation_energy_eV_per_atom": -0.212, "structure_is_from": "the Materials Project"}, {"formula": "Lu7CoI12", "space_group": "R-3", "share_of_atoms": 0.444, "formation_energy_eV_per_atom": -1.303, "structure_is_by_analogy": true}, {"formula": "LuI3", "space_group": "R-3", "share_of_atoms": 0.089, "formation_energy_eV_per_atom": -1.539, "structure_is_by_analogy": true}], "energy_above_that_mixture_meV_per_atom": -7}, "structure": {"cell": {"a": 3.922, "c": 11.356}, "sites": [["Lu", "2c", 0, 0, 0.1595], ["Co", "2d", "1/3", "2/3", 0.007], ["I", "2d", "1/3", "2/3", 0.6558]], "relaxed_in": "r²SCAN+rVV10", "before_relaxation": {"source": "a calculated one from the Open Quantum Materials Database", "space_group": "P-3m1", "cell": {"a": 3.93, "c": 12.214}, "sites": [["Lu", "2c", 0, 0, 0.1445], ["Co", "2d", "1/3", "2/3", 0.003], ["I", "2d", "1/3", "2/3", 0.682]]}}, "notes_on_the_results": {"notes": ["Another state ties with parallel spins, which are shown by convention.", "Through its 3 I, Lu shares corners with 6 Lu (Lu–I–Lu 79°). That count leaves out Co.", "The strongest bonds, judged by their lengths, form layers, and the shortest contact between those is I–I at 4.20 Å.", "The formation energy is relative to hcp Lu (ferromagnetic in r²SCAN+rVV10, unlike the real metal; the moments lower that metal by about 25 meV per Lu atom), ferromagnetic fcc Co (lower in r²SCAN+rVV10 than its usual form) and solid I₂.", "The magnetic order is undecided, since the lowest states are too close to rank with confidence.", "Its electrons could fill whole bands, but these overlap the next by at least 1.35 eV."]}, "run_times": {"relaxation_and_ground_state": ["The learned potential PET-OMat, first guess at the structure, which DFT may not use (6 atoms): 8 s on 4 vCPUs (Intel Xeon).", "r²SCAN+rVV10 single point, 9 runs (6 atoms): from 9 s (225 k-points, light settings) to 20 s (288 k-points, spin-polarised, light settings) on 4 vCPUs (Intel Xeon), summing to 2.6 min.", "r²SCAN+rVV10 single point, 13 runs (spin-polarised, light settings): from 4 s (12 atoms, 144 k-points) to 48 s (24 atoms, 72 k-points) on 16 vCPUs, summing to 4.3 min.", "r²SCAN+rVV10 relaxation, 11 runs (spin-polarised): from 13 s (6 atoms, 400 k-points, 2 steps) to 3.5 min (24 atoms, 192 k-points, 3 steps) on 16 vCPUs (Intel Xeon), summing to 16 min.", "r²SCAN+rVV10 single point, 3 runs (6 atoms, 225 k-points, spin-polarised, light settings): 1.8 to 2.6 min each on 4 vCPUs (Intel Xeon), summing to 6.5 min.", "r²SCAN+rVV10 single point with band energies (6 atoms, 1,152 k-points, bands at 206 k-points, spin-polarised): 43 s on 16 vCPUs (Intel Xeon).", "r²SCAN+rVV10 single point with density of states (6 atoms, 144 k-points, 1,152-point k-mesh for the density of states, spin-polarised): 22 s on 16 vCPUs (Intel Xeon).", "r²SCAN+rVV10+SOC single point with density of states (6 atoms, 144 k-points, 1,152-point k-mesh for the density of states): 40 s on 16 vCPUs (Intel Xeon).", "Together these used 6.6 vCPU-hours."]}}